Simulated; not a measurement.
{"formula": "YZnSn", "space_group": "P6_3/mmc", "property": "Bader charges", "method": {"name": "r²SCAN, with Bader's analysis of the density", "program": "our DFT code", "known_error": "In our tests on over 100 crystals, our DFT code's and VASP's mean charges of an element differed by 0.01 e in the median, and by about 0.3 e at most, in perchlorates, where our DFT code's match a calculation with all the electrons."}, "notes": ["Sites are numbered by element in the order of the structure's list, and are given only where an element's atoms differ by 0.05 e or more.", "A Bader charge is not an oxidation state: in a salt it's usually smaller, and in an alloy it also counts how the atoms share the space.", "Our own script averages the atoms' charges, and gives any maximum of the density on a bond between two like atoms of a non-metal or metalloid to those atoms.", "Electrons between the atoms, as in an electride, count as an atom's unless the density has a maximum there.", "The values leave out spin–orbit coupling."], "structure": {"cell": {"a": 4.454, "c": 16.166}, "sites": [["Y", "2a", 0, 0, 0], ["Y", "2b", 0, 0, 0.25], ["Zn", "4f", "1/3", "2/3", 0.1611], ["Sn", "4f", "1/3", "2/3", 0.6145]], "relaxed_in": "r²SCAN", "starting_structure": "a calculated one from the Materials Project"}, "values": {"mean_charges_e": {"Y": 1.62, "Zn": -0.44, "Sn": -1.18}, "charges_of_unlike_sites_e": {"Y1": 1.65, "Y2": 1.59}, "mean_basin_volumes_Å3": {"Y": 17.1, "Zn": 19.0, "Sn": 33.3}}, "ground_state": {"method": "r²SCAN", "program": "our DFT code", "energy_above_hull_meV_per_atom": 0, "magnetic_order": "none"}, "run_times": {"this_property": ["Our DFT code, r²SCAN single point with Bader charges (12 atoms, 363 k-points): 24 s on 4 vCPUs (AMD EPYC)."]}}